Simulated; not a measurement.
{"formula": "Ba2Bi2O7", "space_group": "Imma", "property": "vacancy", "of": {"defect": "O vacancy", "site": ["O", "8h", 0, 0.0915, 0.2851], "charge": 0}, "method": {"name": "r²SCAN supercell, relaxed in a fixed cell", "program": "dft", "known_error": "In 25 pure metals the vacancy's energy was 0.3 eV from the measured one on average and up to 1.1 eV off, and O's in twelve oxides 0.8 eV and up to 1.9; no alloy or metallic compound was checked, and of magnetic compounds only two oxides, whose O vacancies were 0.3 and 0.9 eV too high."}, "notes": ["It is in a supercell of 88 atoms that repeats every 11.4 Å.", "In the compound the chemical potential of O is at most its element's, and wherever it is lower, the vacancy costs less by as much.", "Only the neutral defect was calculated, though in a crystal with a gap a charged one may cost less.", "An element's sites are numbered in the order in which the structure lists them.", "The values leave out spin–orbit coupling."], "values": {"formation_energy_with_its_atom_put_in_its_element_eV": 1.26, "the_same_with_no_atom_moved_eV": 1.62, "element_as": "O₂ molecules", "change_of_net_moment_muB": 0.0}, "structure": {"cell": {"a": 8.011, "b": 11.038, "c": 8.175}, "sites": [["Ba", "4a", 0, 0, 0], ["Ba", "4c", 0.25, 0.25, 0.25], ["Bi", "4b", 0, 0, 0.5], ["Bi", "4d", 0.25, 0.25, 0.75], ["O", "4e", 0, 0.25, 0.8512], ["O", "8h", 0, 0.0915, 0.2851], ["O", "16j", 0.204, 0.1192, 0.5673]], "relaxed_in": "r²SCAN", "starting_structure": "a guess, made by putting other elements into another crystal's structure, and relaxing or resizing it with learned potentials"}, "ground_state": {"method": "r²SCAN", "program": "dft", "energy_above_hull_meV_per_atom": 0, "magnetic_order": "none"}, "notes_on_the_results": {"notes": ["Of the sites that DFT relaxed, the cheapest is O2. In the unrelaxed cell, electrons or holes crowd the bands, for which our own rough estimate has taken 0.12 eV off. Without such corrections, relaxing gains 0.48 eV.", "Relaxing moves the nearest atom, Bi, by 0.01 Å outwards.", "The crystal's gap in r²SCAN is 0.60 eV, and the vacancy leaves 2.0 electrons in it, about 0.4 eV above the valence band. In so small a cell, the vacancy's energy can lie 0.5 eV from a lone one's.", "A learned potential (PET-OMat) gave DFT its first guesses, and found no other low minimum by pushing the atoms around this vacancy. Also relaxed: O3, 0.20 eV higher (its largest move is O's 0.26 Å and its highest filled level lies about 0.6 eV above the valence band); O1, 0.33 eV higher (its largest move is Ba's 0.20 Å and its highest filled level lies about 0.8 eV above the valence band).", "The remaining notes are on the crystal's structure and ground state.", "At its size, the gap in r²SCAN is typically 20 to 40% too narrow, by our tests, and can be under half the real one."]}, "run_times": {"this_property": ["The learned potential PET-OMat, relaxations of a supercell with a vacancy (87 atoms, 3 defect positions): 2.0 min on 16 vCPUs (AMD EPYC).", "r²SCAN relaxation in a fixed cell, 4 runs (9 k-points): from 31 s (88 atoms, 5 steps) to 79 s (87 atoms, 8 steps) on 16 vCPUs (AMD EPYC), summing to 4.0 min.", "r²SCAN single point, 11 runs: from 18 s (87 atoms, 9 k-points) to 93 s (87 atoms, 9 k-points, spin-polarised) on 16 vCPUs (AMD EPYC), summing to 11 min.", "r²SCAN single point (22 atoms, 36 k-points): 15 s on 4 vCPUs (AMD EPYC).", "Together these used 4.5 vCPU-hours.", "Its runs, timed or not, include those on the perfect crystal, but not any shared ones behind its element's energy."]}}